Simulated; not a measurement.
{"formula": "CaMg14Co", "space_group": "Pm", "property": "electric field gradients and quadrupole couplings", "method": {"name": "r²SCAN", "program": "dft", "known_error": "In our tests on 74 crystals, none a known magnet or with a U, 83 quadrupole couplings lay typically 10% from the measured ones, but small ones can be far off, and in four salts with nearly degenerate d orbitals Fe's Mössbauer splittings were mostly 1.6 to 3 times too large."}, "notes": ["The gradients are for atoms at rest. Vzz is the tensor's principal value of largest size. A coupling is the size of eQVzz/h, for the isotope's tabulated quadrupole moment Q (Stone, IAEA, INDC(NDS)-0833, 2021). A site's number counts its element's sites in the structure's order.", "The gradients are those of the magnetic state, whose order, uneven filling of the orbitals or slight distortion can give a site a gradient or an asymmetry that the structure's symmetry forbids. Where it makes a site's atoms differ, the largest is given. An NQR line leaves out the hyperfine field of that order, which would split it.", "The remaining notes are on the crystal's structure and ground state.", "r²SCAN puts the magnetic metals Cr, Fe and Co too low in energy beside many of their compounds, so one that has been made can seem unstable, most of all where that element is among its competing phases.", "r²SCAN can give a metal moments that are too large, or that the real one lacks, and can choose the wrong order."], "caution": "Some of these results are doubtful; see the notes after them.", "structure": {"cell": {"a": 6.235, "b": 10.238, "c": 6.324, "beta": 116.14}, "sites": [["Ca", "1a", 0, 0, 0], ["Mg", "1a", 0.0853, 0, 0.5312], ["Mg", "1a", 0.5432, 0, 0.4636], ["Mg", "1b", 0.0654, 0.5, 0.4758], ["Mg", "1b", 0.0659, 0.5, 0.9694], ["Mg", "1b", 0.5634, 0.5, 0.9643], ["Mg", "1b", 0.5645, 0.5, 0.4528], ["Mg", "2c", 0.2458, 0.2582, 0.2996], ["Mg", "2c", 0.2524, 0.2423, 0.8085], ["Mg", "2c", 0.7284, 0.2611, 0.7682], ["Mg", "2c", 0.7363, 0.2275, 0.2685], ["Co", "1a", 0.4958, 0, 0.9898]], "relaxed_in": "r²SCAN", "starting_structure": "a calculated one from the Alexandria database"}, "values": {"sites": {"Ca": {"Vzz_1e21_V_per_m2": -1.34, "asymmetry": 1.0, "isotope": "43Ca", "quadrupole_coupling_size_MHz": 1.32, "highest_NQR_line_MHz": 0.253}, "Mg1": {"Vzz_1e21_V_per_m2": -0.81, "asymmetry": 0.26, "isotope": "25Mg", "quadrupole_coupling_size_MHz": 3.9, "highest_NQR_line_MHz": 1.16}, "Mg2": {"Vzz_1e21_V_per_m2": -0.54, "asymmetry": 0.11, "isotope": "25Mg", "quadrupole_coupling_size_MHz": 2.59, "highest_NQR_line_MHz": 0.776}, "Mg3": {"Vzz_1e21_V_per_m2": null}, "Mg4": {"Vzz_1e21_V_per_m2": null}, "Mg5": {"Vzz_1e21_V_per_m2": 0.3, "asymmetry": 0.43, "isotope": "25Mg", "quadrupole_coupling_size_MHz": 1.45, "highest_NQR_line_MHz": 0.421}, "Mg6": {"Vzz_1e21_V_per_m2": 0.25, "asymmetry": 0.88, "isotope": "25Mg", "quadrupole_coupling_size_MHz": 1.18, "highest_NQR_line_MHz": 0.318}, "Mg7": {"Vzz_1e21_V_per_m2": -0.2, "asymmetry": 0.74, "isotope": "25Mg", "quadrupole_coupling_size_MHz": 0.973, "highest_NQR_line_MHz": 0.269}, "Mg8": {"Vzz_1e21_V_per_m2": -0.57, "asymmetry": 0.8, "isotope": "25Mg", "quadrupole_coupling_size_MHz": 2.74, "highest_NQR_line_MHz": 0.748}, "Mg9": {"Vzz_1e21_V_per_m2": 0.18, "asymmetry": 0.72, "isotope": "25Mg", "quadrupole_coupling_size_MHz": 0.849, "highest_NQR_line_MHz": 0.235}, "Mg10": {"Vzz_1e21_V_per_m2": -0.4, "asymmetry": 0.94, "isotope": "25Mg", "quadrupole_coupling_size_MHz": 1.91, "highest_NQR_line_MHz": 0.51}, "Co": {"Vzz_1e21_V_per_m2": 2.62, "asymmetry": 0.88, "Vzz_axis": "at 84° to its shortest bond (to Mg)", "isotope": "59Co", "quadrupole_coupling_size_MHz": 26.6, "highest_NQR_line_MHz": 5.22}}}, "ground_state": {"method": "r²SCAN", "program": "dft", "energy_above_hull_meV_per_atom": 98, "magnetic_order": "ferromagnetic", "kind_of_order_is_decided_in_this_method": false}, "notes_on_the_results": {"notes": ["In 10²¹ V/m², Vzz comes out as −0.26 (asymmetry 0.05) at Mg3 and +0.19 (asymmetry 0.55) at Mg4. That isn't given as a value, since it changes much with the k-points.", "At Co, a coarser mesh of k-points changes the gradient by 10%.", "By Löwdin's projections, Co's d orbitals hold 7.85 electrons, and dxy + dx²−y² − (dxz + dyz)/2 − dz² is +0.06, with z along the axis of Vzz. These counts move charge from anions to cations, so they compare only between sites with like neighbours, and to about 0.03 electron. A positive imbalance makes Vzz more positive, but uneven p orbitals, which aren't counted, often outweigh it.", "At Ca, Mg1, Mg2, Mg5, Mg6, Mg7, Mg8, Mg9 and Mg10, a coarser mesh of k-points may change the gradient by up to a quarter, or by 0.04 × 10²¹ V/m² where it is small.", "Where the asymmetry is near 1, Vzz's sign and axis say little.", "The remaining notes are on the crystal's structure and ground state.", "The crystal's relaxation began in space group Amm2 with 16 atoms in the primitive cell, and didn't keep that symmetry.", "The magnetic order is undecided, since an order that lay near or below parallel spins in rougher runs has no final run on this structure."]}, "run_times": {"this_property": ["r²SCAN single point with electric field gradients, 2 runs (32 atoms, spin-polarised): 8.5 min (144 k-points) and 11 min (72 k-points) on 16 vCPUs (Intel Xeon).", "r²SCAN single point (32 atoms, 384 k-points, spin-polarised): 43 min on 16 vCPUs (Intel Xeon).", "Together these used 17 vCPU-hours."]}}